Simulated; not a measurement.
{"material": "amorphous Ti₀.₆Be₀.₄O₁.₁₆N₀.₂₉ on 4H-SiC", "family": "amorphous insulators on GaN and silicon carbide", "design": {"channel": "4H-SiC", "host": "Ti", "guest": "Be", "share": 0.4, "nitrogen": 0.2}, "what": "one periodic stack of amorphous Ti₀.₆Be₀.₄O₁.₁₆N₀.₂₉ and 4H-SiC(0001), with two interfaces", "formula": "Be18Ti27C120H24N16O60Si120", "method": "Quenched from the melt with the learned potential PET-MAD, and partly relaxed in r²SCAN with the channel's inner planes held. The barriers use this stack's line-up, HSE06 edges for the channel, and dielectric-dependent PBE0 edges for the vibrating glass. The channel is two mirrored halves, whose backs are capped with hydrogen and face each other across a gap.", "check_against_measurements": {"summary": "Barriers for holes were compared with 18 photoemission values from three groups, mostly of simple oxides on GaN. A change of insulator within one group's values was 0.63 eV off, against 1.03 eV for predicting no change, but among the metal oxides alone it was hardly better than predicting no change. Barriers for electrons failed the same check (1.6 eV off, no better than no change), and oxynitrides, the interface's own dipole and the other properties are unchecked.", "properties": {"barrier for holes": {"bar": "missed, with an error in a change of 0.63 eV, where 0.5 was allowed and predicting no change gives 1.03", "least_change_taken_as_resolved": "0.65 eV"}}, "failed": {"barrier for electrons": "an error in a change of 1.63 eV, against a bar of 0.50 and 1.60 for predicting no change"}}, "known_limit": "Against 12 measured cases on GaN and SiC, ten of this method's conduction edges were within about 0.8 eV, as often high as low. MgO's was about 3 eV too low, and that of an oxide of Al and Ti 1.5 eV too high. So a change in the barrier for electrons between insulators was no better than predicting none.", "caveats": ["By our own rule, a cell is partly crystallised if its cations' strongest Bragg peak is over half a perfect crystal's. Glassy ones have 0.15 to 0.4 of it, and some lie between.", "The hybrid's gaps of these glasses can miss those of real films by about 2 eV either way. Silica's is 9.9 eV against a measured 8.9 (Afanas'ev and Stesmans, 2000), and MgO's barriers on GaN are 2.3 eV for holes and 0.1 for electrons, against a measured 1.2 and 2.8 (Supardan and colleagues, 2019)."], "quench_ps": 14.4, "partly_crystallised": false, "strongest_bragg_peak_of_the_cations": 0.166, "barriers_ev": {"electrons": -0.982, "holes": 1.545}, "r2scan_gap_at_one_k_point_ev": 1.468, "largest_force_left_ev_angstrom": 0.09, "structure_from_learned_potential": {"lattice_angstrom": [[9.228, 5.328, 0.0], [-9.228, 5.328, 0.0], [0.0, 0.0, 42.504]], "sites_fractional": [["Si", 0.9959, 0.4956, 0.6462], ["Si", 0.1642, 0.8314, 0.6434], ["Si", 0.9985, 0.9951, 0.6424], ["Si", 0.1694, 0.3379, 0.6465], ["Si", 0.332, 0.67, 0.6459], ["Si", 0.3301, 0.1673, 0.6461], ["Si", 0.499, 0.5102, 0.6469], ["Si", 0.6688, 0.8367, 0.6439], ["Si", 0.4998, 0.9999, 0.6455], ["Si", 0.6654, 0.3284, 0.6459], ["Si", 0.8325, 0.6656, 0.6427], ["Si", 0.8425, 0.1669, 0.6448], ["C", 0.1638, 0.6648, 0.6304], ["C", 0.3329, 0.0009, 0.6306], ["C", 0.1654, 0.1678, 0.6305], ["C", 0.3332, 0.5033, 0.6302], ["C", 0.4991, 0.8344, 0.6302], ["C", 0.4998, 0.3372, 0.6326], ["C", 0.6664, 0.6678, 0.6298], ["C", 0.8344, 0.0, 0.6287], ["C", 0.6697, 0.1644, 0.6308], ["C", 0.8305, 0.4966, 0.6304], ["C", 0.0001, 0.8309, 0.6281], ["C", 0.0026, 0.3347, 0.6297], ["Si", 0.166, 0.6657, 0.5859], ["Si", 0.3333, 0.0002, 0.5858], ["Si", 0.1666, 0.1675, 0.5859], ["Si", 0.3332, 0.5005, 0.5861], ["Si", 0.4995, 0.8334, 0.5858], ["Si", 0.5, 0.3346, 0.5868], ["Si", 0.6659, 0.6662, 0.5855], ["Si", 0.8333, 0.0004, 0.585], ["Si", 0.6674, 0.1661, 0.586], ["Si", 0.8327, 0.4987, 0.5858], ["Si", 0.0003, 0.8329, 0.5846], ["Si", 0.0007, 0.3337, 0.5858], ["C", 0.1667, 0.5, 0.5708], ["C", 0.3333, 0.8333, 0.5708], ["C", 0.1667, 1.0, 0.5708], ["C", 0.3333, 0.3333, 0.5708], ["C", 0.5, 0.6667, 0.5708], ["C", 0.5, 0.1667, 0.5708], ["C", 0.6667, 0.5, 0.5708], ["C", 0.8333, 0.8333, 0.5708], ["C", 0.6667, 1.0, 0.5708], ["C", 0.8333, 0.3333, 0.5708], ["C", 0.0, 0.6667, 0.5708], ["C", 0.0, 0.1667, 0.5708], ["Si", 0.1667, 0.5, 0.5263], ["Si", 0.3333, 0.8333, 0.5263], ["Si", 0.1667, 1.0, 0.5263], ["Si", 0.3333, 0.3333, 0.5263], ["Si", 0.5, 0.6667, 0.5263], ["Si", 0.5, 0.1667, 0.5263], ["Si", 0.6667, 0.5, 0.5263], ["Si", 0.8333, 0.8333, 0.5263], ["Si", 0.6667, 1.0, 0.5263], ["Si", 0.8333, 0.3333, 0.5263], ["Si", 0.0, 0.6667, 0.5263], ["Si", 0.0, 0.1667, 0.5263], ["C", 0.1667, 0.6667, 0.5114], ["C", 0.3333, 0.0, 0.5114], ["C", 0.1667, 0.1667, 0.5114], ["C", 0.3333, 0.5, 0.5114], ["C", 0.5, 0.8333, 0.5114], ["C", 0.5, 0.3333, 0.5114], ["C", 0.6667, 0.6667, 0.5114], ["C", 0.8333, 0.0, 0.5114], ["C", 0.6667, 0.1667, 0.5114], ["C", 0.8333, 0.5, 0.5114], ["C", 0.0, 0.8333, 0.5114], ["C", 0.0, 0.3333, 0.5114], ["Si", 0.1667, 0.6667, 0.467], ["Si", 0.3333, 0.0, 0.467], ["Si", 0.1667, 0.1667, 0.467], ["Si", 0.3333, 0.5, 0.467], ["Si", 0.5, 0.8333, 0.467], ["Si", 0.5, 0.3333, 0.467], ["Si", 0.6667, 0.6667, 0.467], ["Si", 0.8333, 0.0, 0.467], ["Si", 0.6667, 0.1667, 0.467], ["Si", 0.8333, 0.5, 0.467], ["Si", 0.0, 0.8333, 0.467], ["Si", 0.0, 0.3333, 0.467], ["C", 1.0, 0.5, 0.4523], ["C", 0.1667, 0.8333, 0.4523], ["C", 0.0, 0.0, 0.4523], ["C", 0.1667, 0.3333, 0.4523], ["C", 0.3333, 0.6667, 0.4523], ["C", 0.3333, 0.1667, 0.4523], ["C", 0.5, 0.5, 0.4523], ["C", 0.6667, 0.8333, 0.4523], ["C", 0.5, 1.0, 0.4523], ["C", 0.6667, 0.3333, 0.4523], ["C", 0.8333, 0.6667, 0.4523], ["C", 0.8333, 0.1667, 0.4523], ["Si", 1.0, 0.5, 0.4078], ["Si", 0.1667, 0.8333, 0.4078], ["Si", 0.0, 0.0, 0.4078], ["Si", 0.1667, 0.3333, 0.4078], ["Si", 0.3333, 0.6667, 0.4078], ["Si", 0.3333, 0.1667, 0.4078], ["Si", 0.5, 0.5, 0.4078], ["Si", 0.6667, 0.8333, 0.4078], ["Si", 0.5, 1.0, 0.4078], ["Si", 0.6667, 0.3333, 0.4078], ["Si", 0.8333, 0.6667, 0.4078], ["Si", 0.8333, 0.1667, 0.4078], ["C", 0.1667, 0.6667, 0.393], ["C", 0.3333, 0.0, 0.393], ["C", 0.1667, 0.1667, 0.393], ["C", 0.3333, 0.5, 0.393], ["C", 0.5, 0.8333, 0.393], ["C", 0.5, 0.3333, 0.393], ["C", 0.6667, 0.6667, 0.393], ["C", 0.8333, 0.0, 0.393], ["C", 0.6667, 0.1667, 0.393], ["C", 0.8333, 0.5, 0.393], ["C", 0.0, 0.8333, 0.393], ["C", 0.0, 0.3333, 0.393], ["H", 0.1667, 0.6667, 0.3678], ["H", 0.3333, 0.0, 0.3678], ["H", 0.1667, 0.1667, 0.3678], ["H", 0.3333, 0.5, 0.3678], ["H", 0.5, 0.8333, 0.3678], ["H", 0.5, 0.3333, 0.3678], ["H", 0.6667, 0.6667, 0.3678], ["H", 0.8333, 0.0, 0.3678], ["H", 0.6667, 0.1667, 0.3678], ["H", 0.8333, 0.5, 0.3678], ["H", 0.0, 0.8333, 0.3678], ["H", 0.0, 0.3333, 0.3678], ["Si", 0.9965, 0.5001, 0.0024], ["Si", 0.1661, 0.8389, 0.9992], ["Si", 0.9978, 0.9986, 0.0002], ["Si", 0.1648, 0.3314, 0.9987], ["Si", 0.3289, 0.6748, 0.9984], ["Si", 0.3331, 0.1683, 0.9985], ["Si", 0.4981, 0.5069, 1.0], ["Si", 0.6621, 0.8413, 0.9989], ["Si", 0.5043, 0.013, 0.999], ["Si", 0.669, 0.3443, 0.0032], ["Si", 0.8376, 0.6714, 0.0012], ["Si", 0.8381, 0.1726, 0.9983], ["C", 0.1644, 0.6704, 0.0143], ["C", 0.3347, 0.0044, 0.0142], ["C", 0.1666, 0.1679, 0.0142], ["C", 0.3294, 0.5042, 0.0132], ["C", 0.4968, 0.8395, 0.0142], ["C", 0.4969, 0.3381, 0.0147], ["C", 0.6675, 0.6733, 0.0133], ["C", 0.8311, 0.0029, 0.0139], ["C", 0.6721, 0.1755, 0.0147], ["C", 0.8344, 0.5062, 0.0173], ["C", 0.0011, 0.8361, 0.0162], ["C", 0.0026, 0.3352, 0.0149], ["Si", 0.1668, 0.6677, 0.059], ["Si", 0.3335, 0.0007, 0.0587], ["Si", 0.1669, 0.1668, 0.0588], ["Si", 0.3321, 0.5006, 0.0585], ["Si", 0.4992, 0.8345, 0.0588], ["Si", 0.4987, 0.3338, 0.0592], ["Si", 0.667, 0.6683, 0.0587], ["Si", 0.8326, 0.0003, 0.0587], ["Si", 0.6679, 0.1677, 0.0591], ["Si", 0.8337, 0.5012, 0.0605], ["Si", 0.0005, 0.8338, 0.0596], ["Si", 0.0006, 0.333, 0.0592], ["C", 0.1667, 0.5, 0.0739], ["C", 0.3333, 0.8333, 0.0739], ["C", 0.1667, 1.0, 0.0739], ["C", 0.3333, 0.3333, 0.0739], ["C", 0.5, 0.6667, 0.0739], ["C", 0.5, 0.1667, 0.0739], ["C", 0.6667, 0.5, 0.0739], ["C", 0.8333, 0.8333, 0.0739], ["C", 0.6667, 1.0, 0.0739], ["C", 0.8333, 0.3333, 0.0739], ["C", 0.0, 0.6667, 0.0739], ["C", 0.0, 0.1667, 0.0739], ["Si", 0.1667, 0.5, 0.1185], ["Si", 0.3333, 0.8333, 0.1185], ["Si", 0.1667, 1.0, 0.1185], ["Si", 0.3333, 0.3333, 0.1185], ["Si", 0.5, 0.6667, 0.1185], ["Si", 0.5, 0.1667, 0.1185], ["Si", 0.6667, 0.5, 0.1185], ["Si", 0.8333, 0.8333, 0.1185], ["Si", 0.6667, 1.0, 0.1185], ["Si", 0.8333, 0.3333, 0.1185], ["Si", 0.0, 0.6667, 0.1185], ["Si", 0.0, 0.1667, 0.1185], ["C", 0.1667, 0.6667, 0.1333], ["C", 0.3333, 0.0, 0.1333], ["C", 0.1667, 0.1667, 0.1333], ["C", 0.3333, 0.5, 0.1333], ["C", 0.5, 0.8333, 0.1333], ["C", 0.5, 0.3333, 0.1333], ["C", 0.6667, 0.6667, 0.1333], ["C", 0.8333, 0.0, 0.1333], ["C", 0.6667, 0.1667, 0.1333], ["C", 0.8333, 0.5, 0.1333], ["C", 0.0, 0.8333, 0.1333], ["C", 0.0, 0.3333, 0.1333], ["Si", 0.1667, 0.6667, 0.1777], ["Si", 0.3333, 0.0, 0.1777], ["Si", 0.1667, 0.1667, 0.1777], ["Si", 0.3333, 0.5, 0.1777], ["Si", 0.5, 0.8333, 0.1777], ["Si", 0.5, 0.3333, 0.1777], ["Si", 0.6667, 0.6667, 0.1777], ["Si", 0.8333, 0.0, 0.1777], ["Si", 0.6667, 0.1667, 0.1777], ["Si", 0.8333, 0.5, 0.1777], ["Si", 0.0, 0.8333, 0.1777], ["Si", 0.0, 0.3333, 0.1777], ["C", 1.0, 0.5, 0.1924], ["C", 0.1667, 0.8333, 0.1924], ["C", 0.0, 0.0, 0.1924], ["C", 0.1667, 0.3333, 0.1924], ["C", 0.3333, 0.6667, 0.1924], ["C", 0.3333, 0.1667, 0.1924], ["C", 0.5, 0.5, 0.1924], ["C", 0.6667, 0.8333, 0.1924], ["C", 0.5, 1.0, 0.1924], ["C", 0.6667, 0.3333, 0.1924], ["C", 0.8333, 0.6667, 0.1924], ["C", 0.8333, 0.1667, 0.1924], ["Si", 1.0, 0.5, 0.237], ["Si", 0.1667, 0.8333, 0.237], ["Si", 0.0, 0.0, 0.237], ["Si", 0.1667, 0.3333, 0.237], ["Si", 0.3333, 0.6667, 0.237], ["Si", 0.3333, 0.1667, 0.237], ["Si", 0.5, 0.5, 0.237], ["Si", 0.6667, 0.8333, 0.237], ["Si", 0.5, 1.0, 0.237], ["Si", 0.6667, 0.3333, 0.237], ["Si", 0.8333, 0.6667, 0.237], ["Si", 0.8333, 0.1667, 0.237], ["C", 0.1667, 0.6667, 0.2518], ["C", 0.3333, 0.0, 0.2518], ["C", 0.1667, 0.1667, 0.2518], ["C", 0.3333, 0.5, 0.2518], ["C", 0.5, 0.8333, 0.2518], ["C", 0.5, 0.3333, 0.2518], ["C", 0.6667, 0.6667, 0.2518], ["C", 0.8333, 0.0, 0.2518], ["C", 0.6667, 0.1667, 0.2518], ["C", 0.8333, 0.5, 0.2518], ["C", 0.0, 0.8333, 0.2518], ["C", 0.0, 0.3333, 0.2518], ["H", 0.1667, 0.6667, 0.277], ["H", 0.3333, 0.0, 0.277], ["H", 0.1667, 0.1667, 0.277], ["H", 0.3333, 0.5, 0.277], ["H", 0.5, 0.8333, 0.277], ["H", 0.5, 0.3333, 0.277], ["H", 0.6667, 0.6667, 0.277], ["H", 0.8333, 0.0, 0.277], ["H", 0.6667, 0.1667, 0.277], ["H", 0.8333, 0.5, 0.277], ["H", 0.0, 0.8333, 0.277], ["H", 0.0, 0.3333, 0.277], ["Be", 0.4366, 0.9597, 0.8914], ["Ti", 0.925, 0.1393, 0.8711], ["O", 0.0854, 0.3989, 0.8455], ["N", 0.0113, 0.36, 0.7422], ["O", 0.6763, 0.8419, 0.6818], ["O", 0.9952, 0.9756, 0.9628], ["O", 0.7249, 0.3357, 0.9132], ["O", 0.1468, 0.9091, 0.7418], ["O", 0.1543, 0.3063, 0.9589], ["O", 0.016, 0.5601, 0.795], ["N", 0.3415, 0.1738, 0.9575], ["Ti", 0.2264, 0.9792, 0.9247], ["O", 0.2653, 0.0781, 0.8518], ["Ti", 0.6067, 0.3396, 0.7668], ["N", 0.8961, 0.646, 0.7405], ["O", 0.632, 0.8472, 0.96], ["Ti", 0.364, 0.2568, 0.8749], ["O", 0.8791, 0.1666, 0.6834], ["O", 0.6032, 0.5001, 0.7429], ["O", 0.8236, 0.9483, 0.8847], ["O", 0.1764, 0.3344, 0.7942], ["O", 0.3435, 0.5622, 0.9038], ["Be", 0.365, 0.2075, 0.7163], ["O", 0.8015, 0.2521, 0.8059], ["O", 0.0882, 0.5841, 0.9155], ["Ti", 0.5974, 0.1356, 0.8324], ["O", 0.6291, 0.6973, 0.9092], ["Be", 0.6562, 0.927, 0.8759], ["Ti", 0.5708, 0.5007, 0.8176], ["N", 0.3086, 0.6149, 0.8035], ["Ti", 0.745, 0.6898, 0.7579], ["Ti", 0.0505, 0.726, 0.7722], ["Ti", 0.5098, 0.5908, 0.8737], ["O", 0.1521, 0.8242, 0.6829], ["O", 0.0342, 0.1212, 0.7266], ["Ti", 0.3309, 0.7733, 0.827], ["O", 0.4621, 0.1705, 0.7364], ["O", 0.5652, 0.9319, 0.9051], ["Be", 0.0168, 0.3389, 0.6984], ["Ti", 0.6979, 0.4457, 0.8779], ["N", 0.1496, 0.6511, 0.7418], ["N", 0.531, 0.0498, 0.959], ["O", 0.6329, 0.6785, 0.7975], ["O", 0.6735, 0.3761, 0.9651], ["O", 0.5537, 0.7728, 0.8521], ["O", 0.9251, 0.0941, 0.7832], ["Be", 0.987, 0.8326, 0.9495], ["O", 0.5145, 0.401, 0.8985], ["O", 0.9815, 0.9692, 0.6804], ["N", 0.9797, 0.4701, 0.6861], ["O", 0.022, 0.8768, 0.9123], ["Ti", 0.8424, 0.2162, 0.7624], ["N", 0.1773, 0.3589, 0.6869], ["Be", 0.2718, 0.2683, 0.7783], ["O", 0.3183, 0.1651, 0.6837], ["Ti", 0.6093, 0.1544, 0.7143], ["Ti", 0.0111, 0.0039, 0.7619], ["O", 0.658, 0.2981, 0.684], ["O", 0.4905, 0.548, 0.6852], ["Ti", 0.5668, 0.886, 0.7551], ["Ti", 0.8456, 0.4966, 0.9376], ["O", 0.0114, 0.2848, 0.9033], ["O", 0.9724, 0.8284, 0.8513], ["O", 0.0339, 0.1172, 0.84], ["Ti", 0.9767, 0.801, 0.7085], ["O", 0.5053, 0.1432, 0.7935], ["Ti", 0.4888, 0.6659, 0.9366], ["N", 0.1564, 0.8373, 0.9588], ["O", 0.338, 0.5257, 0.7394], ["N", 0.3822, 0.4266, 0.8464], ["N", 0.678, 0.5951, 0.8558], ["N", 0.1903, 0.0918, 0.7871], ["O", 0.97, 0.4788, 0.9647], ["O", 0.7069, 0.4633, 0.7987], ["O", 0.8616, 0.4569, 0.857], ["O", 0.2866, 0.8559, 0.9089], ["Be", 0.0494, 0.1865, 0.8071], ["O", 0.8423, 0.6725, 0.6811], ["Be", 0.2451, 0.2406, 0.9409], ["Ti", 0.2766, 0.7856, 0.7108], ["O", 0.8583, 0.1771, 0.9602], ["Be", 0.2503, 0.4481, 0.8235], ["Be", 0.2117, 0.7345, 0.936], ["O", 0.8321, 0.6055, 0.9043], ["Ti", 0.1558, 0.5117, 0.888], ["N", 0.7031, 0.0604, 0.7377], ["Be", 0.4324, 0.4477, 0.7482], ["Be", 0.9978, 0.2568, 0.9404], ["Ti", 0.3174, 0.0135, 0.773], ["Be", 0.5844, 0.7769, 0.8156], ["O", 0.569, 0.276, 0.8508], ["N", 0.7471, 0.3216, 0.7441], ["O", 0.8641, 0.86, 0.7324], ["Ti", 0.9408, 0.4225, 0.8255], ["O", 0.4903, 0.5291, 0.9615], ["O", 0.3262, 0.6892, 0.9591], ["Ti", 0.1236, 0.9703, 0.827], ["N", 0.2265, 0.8675, 0.8034], ["O", 0.7439, 0.1034, 0.8577], ["O", 0.3029, 0.2837, 0.7368], ["Ti", 0.9419, 0.4884, 0.7268], ["Be", 0.3207, 0.5192, 0.6999], ["Ti", 0.864, 0.7864, 0.885], ["O", 0.2262, 0.1955, 0.9056], ["O", 0.602, 0.7433, 0.7383], ["Be", 0.585, 0.7084, 0.7014], ["O", 0.8582, 0.6721, 0.9624], ["N", 0.3298, 0.677, 0.6868], ["Ti", 0.533, 0.2056, 0.9385], ["O", 0.9374, 0.8206, 0.7863], ["O", 0.427, 0.112, 0.9024], ["O", 0.2265, 0.6717, 0.8598], ["O", 0.4055, 0.9002, 0.7447], ["O", 0.4365, 0.3749, 0.7849], ["Be", 0.6021, 0.9649, 0.9403], ["Ti", 0.1993, 0.5227, 0.7657], ["Be", 0.915, 0.0487, 0.7], ["O", 0.5665, 0.8951, 0.7982], ["O", 0.4582, 0.9719, 0.8512], ["O", 0.4935, 0.0021, 0.6844], ["Be", 0.1737, 0.2534, 0.7146]]}, "structure_after_r2scan": {"lattice_angstrom": [[9.228, 5.328, 0.0], [-9.228, 5.328, 0.0], [0.0, 0.0, 42.504]], "sites_fractional": [["Si", 0.9966, 0.4933, 0.6458], ["Si", 0.1651, 0.8296, 0.6432], ["Si", 0.9987, 0.9926, 0.6421], ["Si", 0.1708, 0.3357, 0.6462], ["Si", 0.333, 0.6679, 0.6455], ["Si", 0.3303, 0.1652, 0.646], ["Si", 0.5002, 0.5077, 0.6465], ["Si", 0.669, 0.8346, 0.644], ["Si", 0.5005, 0.9981, 0.6453], ["Si", 0.6658, 0.3265, 0.646], ["Si", 0.8329, 0.6635, 0.6426], ["Si", 0.8435, 0.1648, 0.6447], ["C", 0.1645, 0.663, 0.6304], ["C", 0.3335, 0.9994, 0.6308], ["C", 0.1658, 0.1653, 0.6304], ["C", 0.3343, 0.5016, 0.6301], ["C", 0.5, 0.833, 0.6302], ["C", 0.5001, 0.3351, 0.6328], ["C", 0.6672, 0.6663, 0.6297], ["C", 0.8347, 0.9981, 0.6287], ["C", 0.6706, 0.163, 0.631], ["C", 0.8308, 0.4947, 0.6305], ["C", 0.0009, 0.8289, 0.6281], ["C", 0.0034, 0.3328, 0.6296], ["Si", 0.166, 0.6654, 0.5857], ["Si", 0.3333, 0.9999, 0.5859], ["Si", 0.1665, 0.167, 0.5858], ["Si", 0.3334, 0.5003, 0.5859], ["Si", 0.4997, 0.8332, 0.5857], ["Si", 0.5001, 0.3343, 0.5867], ["Si", 0.6661, 0.666, 0.5855], ["Si", 0.8333, 1.0, 0.585], ["Si", 0.6677, 0.1658, 0.586], ["Si", 0.8327, 0.4984, 0.5858], ["Si", 0.0004, 0.8325, 0.5845], ["Si", 0.0008, 0.3333, 0.5856], ["C", 0.1667, 0.5, 0.5708], ["C", 0.3333, 0.8333, 0.5708], ["C", 0.1667, 1.0, 0.5708], ["C", 0.3333, 0.3333, 0.5708], ["C", 0.5, 0.6667, 0.5708], ["C", 0.5, 0.1667, 0.5708], ["C", 0.6667, 0.5, 0.5708], ["C", 0.8333, 0.8333, 0.5708], ["C", 0.6667, 1.0, 0.5708], ["C", 0.8333, 0.3333, 0.5708], ["C", 0.0, 0.6667, 0.5708], ["C", 0.0, 0.1667, 0.5708], ["Si", 0.1667, 0.5, 0.5263], ["Si", 0.3333, 0.8333, 0.5263], ["Si", 0.1667, 1.0, 0.5263], ["Si", 0.3333, 0.3333, 0.5263], ["Si", 0.5, 0.6667, 0.5263], ["Si", 0.5, 0.1667, 0.5263], ["Si", 0.6667, 0.5, 0.5263], ["Si", 0.8333, 0.8333, 0.5263], ["Si", 0.6667, 1.0, 0.5263], ["Si", 0.8333, 0.3333, 0.5263], ["Si", 0.0, 0.6667, 0.5263], ["Si", 0.0, 0.1667, 0.5263], ["C", 0.1667, 0.6667, 0.5114], ["C", 0.3333, 0.0, 0.5114], ["C", 0.1667, 0.1667, 0.5114], ["C", 0.3333, 0.5, 0.5114], ["C", 0.5, 0.8333, 0.5114], ["C", 0.5, 0.3333, 0.5114], ["C", 0.6667, 0.6667, 0.5114], ["C", 0.8333, 0.0, 0.5114], ["C", 0.6667, 0.1667, 0.5114], ["C", 0.8333, 0.5, 0.5114], ["C", 0.0, 0.8333, 0.5114], ["C", 0.0, 0.3333, 0.5114], ["Si", 0.1667, 0.6667, 0.467], ["Si", 0.3333, 0.0, 0.467], ["Si", 0.1667, 0.1667, 0.467], ["Si", 0.3333, 0.5, 0.467], ["Si", 0.5, 0.8333, 0.467], ["Si", 0.5, 0.3333, 0.467], ["Si", 0.6667, 0.6667, 0.467], ["Si", 0.8333, 0.0, 0.467], ["Si", 0.6667, 0.1667, 0.467], ["Si", 0.8333, 0.5, 0.467], ["Si", 0.0, 0.8333, 0.467], ["Si", 0.0, 0.3333, 0.467], ["C", 1.0, 0.5, 0.4523], ["C", 0.1667, 0.8333, 0.4523], ["C", 0.0, 0.0, 0.4523], ["C", 0.1667, 0.3333, 0.4523], ["C", 0.3333, 0.6667, 0.4523], ["C", 0.3333, 0.1667, 0.4523], ["C", 0.5, 0.5, 0.4523], ["C", 0.6667, 0.8333, 0.4523], ["C", 0.5, 1.0, 0.4523], ["C", 0.6667, 0.3333, 0.4523], ["C", 0.8333, 0.6667, 0.4523], ["C", 0.8333, 0.1667, 0.4523], ["Si", 1.0, 0.5, 0.4078], ["Si", 0.1667, 0.8333, 0.4078], ["Si", 0.0, 0.0, 0.4078], ["Si", 0.1667, 0.3333, 0.4078], ["Si", 0.3333, 0.6667, 0.4078], ["Si", 0.3333, 0.1667, 0.4078], ["Si", 0.5, 0.5, 0.4078], ["Si", 0.6667, 0.8333, 0.4078], ["Si", 0.5, 1.0, 0.4078], ["Si", 0.6667, 0.3333, 0.4078], ["Si", 0.8333, 0.6667, 0.4078], ["Si", 0.8333, 0.1667, 0.4078], ["C", 0.1667, 0.6667, 0.393], ["C", 0.3333, 0.0, 0.393], ["C", 0.1667, 0.1667, 0.393], ["C", 0.3333, 0.5, 0.393], ["C", 0.5, 0.8333, 0.393], ["C", 0.5, 0.3333, 0.393], ["C", 0.6667, 0.6667, 0.393], ["C", 0.8333, 0.0, 0.393], ["C", 0.6667, 0.1667, 0.393], ["C", 0.8333, 0.5, 0.393], ["C", 0.0, 0.8333, 0.393], ["C", 0.0, 0.3333, 0.393], ["H", 0.1667, 0.6667, 0.3678], ["H", 0.3333, 0.0, 0.3678], ["H", 0.1667, 0.1667, 0.3678], ["H", 0.3333, 0.5, 0.3678], ["H", 0.5, 0.8333, 0.3678], ["H", 0.5, 0.3333, 0.3678], ["H", 0.6667, 0.6667, 0.3678], ["H", 0.8333, 0.0, 0.3678], ["H", 0.6667, 0.1667, 0.3678], ["H", 0.8333, 0.5, 0.3678], ["H", 0.0, 0.8333, 0.3678], ["H", 0.0, 0.3333, 0.3678], ["Si", 0.9956, 0.4973, 0.002], ["Si", 0.1662, 0.8344, 0.9995], ["Si", 0.9975, 0.9957, 0.9999], ["Si", 0.1644, 0.3282, 0.9986], ["Si", 0.3296, 0.671, 0.9986], ["Si", 0.3324, 0.165, 0.9987], ["Si", 0.498, 0.5037, 0.0003], ["Si", 0.6625, 0.8382, 0.9993], ["Si", 0.5038, 0.0089, 0.9992], ["Si", 0.667, 0.3406, 0.0036], ["Si", 0.8363, 0.6689, 0.0013], ["Si", 0.8377, 0.1696, 0.9982], ["C", 0.1641, 0.6665, 0.0143], ["C", 0.3342, 0.0013, 0.0143], ["C", 0.1658, 0.165, 0.0141], ["C", 0.3293, 0.5011, 0.0132], ["C", 0.497, 0.8365, 0.0143], ["C", 0.4959, 0.3352, 0.0149], ["C", 0.6669, 0.6707, 0.0135], ["C", 0.8315, 0.0006, 0.0138], ["C", 0.6715, 0.1727, 0.0146], ["C", 0.8334, 0.5033, 0.0171], ["C", 0.0008, 0.8336, 0.016], ["C", 0.0022, 0.3332, 0.0145], ["Si", 0.1665, 0.6668, 0.059], ["Si", 0.3333, 0.0001, 0.0588], ["Si", 0.1667, 0.1662, 0.0587], ["Si", 0.3318, 0.4998, 0.0586], ["Si", 0.4991, 0.834, 0.0588], ["Si", 0.4983, 0.3333, 0.0594], ["Si", 0.667, 0.6678, 0.0588], ["Si", 0.8327, 0.9999, 0.0587], ["Si", 0.668, 0.1673, 0.0591], ["Si", 0.8336, 0.5008, 0.0604], ["Si", 0.0004, 0.8333, 0.0596], ["Si", 0.0006, 0.3327, 0.0591], ["C", 0.1667, 0.5, 0.0739], ["C", 0.3333, 0.8333, 0.0739], ["C", 0.1667, 1.0, 0.0739], ["C", 0.3333, 0.3333, 0.0739], ["C", 0.5, 0.6667, 0.0739], ["C", 0.5, 0.1667, 0.0739], ["C", 0.6667, 0.5, 0.0739], ["C", 0.8333, 0.8333, 0.0739], ["C", 0.6667, 1.0, 0.0739], ["C", 0.8333, 0.3333, 0.0739], ["C", 0.0, 0.6667, 0.0739], ["C", 0.0, 0.1667, 0.0739], ["Si", 0.1667, 0.5, 0.1185], ["Si", 0.3333, 0.8333, 0.1185], ["Si", 0.1667, 1.0, 0.1185], ["Si", 0.3333, 0.3333, 0.1185], ["Si", 0.5, 0.6667, 0.1185], ["Si", 0.5, 0.1667, 0.1185], ["Si", 0.6667, 0.5, 0.1185], ["Si", 0.8333, 0.8333, 0.1185], ["Si", 0.6667, 1.0, 0.1185], ["Si", 0.8333, 0.3333, 0.1185], ["Si", 0.0, 0.6667, 0.1185], ["Si", 0.0, 0.1667, 0.1185], ["C", 0.1667, 0.6667, 0.1333], ["C", 0.3333, 0.0, 0.1333], ["C", 0.1667, 0.1667, 0.1333], ["C", 0.3333, 0.5, 0.1333], ["C", 0.5, 0.8333, 0.1333], ["C", 0.5, 0.3333, 0.1333], ["C", 0.6667, 0.6667, 0.1333], ["C", 0.8333, 0.0, 0.1333], ["C", 0.6667, 0.1667, 0.1333], ["C", 0.8333, 0.5, 0.1333], ["C", 0.0, 0.8333, 0.1333], ["C", 0.0, 0.3333, 0.1333], ["Si", 0.1667, 0.6667, 0.1777], ["Si", 0.3333, 0.0, 0.1777], ["Si", 0.1667, 0.1667, 0.1777], ["Si", 0.3333, 0.5, 0.1777], ["Si", 0.5, 0.8333, 0.1777], ["Si", 0.5, 0.3333, 0.1777], ["Si", 0.6667, 0.6667, 0.1777], ["Si", 0.8333, 0.0, 0.1777], ["Si", 0.6667, 0.1667, 0.1777], ["Si", 0.8333, 0.5, 0.1777], ["Si", 0.0, 0.8333, 0.1777], ["Si", 0.0, 0.3333, 0.1777], ["C", 1.0, 0.5, 0.1924], ["C", 0.1667, 0.8333, 0.1924], ["C", 0.0, 0.0, 0.1924], ["C", 0.1667, 0.3333, 0.1924], ["C", 0.3333, 0.6667, 0.1924], ["C", 0.3333, 0.1667, 0.1924], ["C", 0.5, 0.5, 0.1924], ["C", 0.6667, 0.8333, 0.1924], ["C", 0.5, 1.0, 0.1924], ["C", 0.6667, 0.3333, 0.1924], ["C", 0.8333, 0.6667, 0.1924], ["C", 0.8333, 0.1667, 0.1924], ["Si", 1.0, 0.5, 0.237], ["Si", 0.1667, 0.8333, 0.237], ["Si", 0.0, 0.0, 0.237], ["Si", 0.1667, 0.3333, 0.237], ["Si", 0.3333, 0.6667, 0.237], ["Si", 0.3333, 0.1667, 0.237], ["Si", 0.5, 0.5, 0.237], ["Si", 0.6667, 0.8333, 0.237], ["Si", 0.5, 1.0, 0.237], ["Si", 0.6667, 0.3333, 0.237], ["Si", 0.8333, 0.6667, 0.237], ["Si", 0.8333, 0.1667, 0.237], ["C", 0.1667, 0.6667, 0.2518], ["C", 0.3333, 0.0, 0.2518], ["C", 0.1667, 0.1667, 0.2518], ["C", 0.3333, 0.5, 0.2518], ["C", 0.5, 0.8333, 0.2518], ["C", 0.5, 0.3333, 0.2518], ["C", 0.6667, 0.6667, 0.2518], ["C", 0.8333, 0.0, 0.2518], ["C", 0.6667, 0.1667, 0.2518], ["C", 0.8333, 0.5, 0.2518], ["C", 0.0, 0.8333, 0.2518], ["C", 0.0, 0.3333, 0.2518], ["H", 0.1667, 0.6667, 0.277], ["H", 0.3333, 0.0, 0.277], ["H", 0.1667, 0.1667, 0.277], ["H", 0.3333, 0.5, 0.277], ["H", 0.5, 0.8333, 0.277], ["H", 0.5, 0.3333, 0.277], ["H", 0.6667, 0.6667, 0.277], ["H", 0.8333, 0.0, 0.277], ["H", 0.6667, 0.1667, 0.277], ["H", 0.8333, 0.5, 0.277], ["H", 0.0, 0.8333, 0.277], ["H", 0.0, 0.3333, 0.277], ["Be", 0.4421, 0.9509, 0.8912], ["Ti", 0.9278, 0.1256, 0.8707], ["O", 0.0935, 0.3866, 0.8452], ["N", 0.0136, 0.3525, 0.7419], ["O", 0.6754, 0.8383, 0.6819], ["O", 0.9959, 0.9717, 0.9624], ["O", 0.7207, 0.3253, 0.9135], ["O", 0.1519, 0.9023, 0.742], ["O", 0.1531, 0.2994, 0.9587], ["O", 0.017, 0.5519, 0.7954], ["N", 0.3412, 0.1669, 0.9574], ["Ti", 0.2291, 0.9635, 0.9251], ["O", 0.2687, 0.0684, 0.8518], ["Ti", 0.6095, 0.3291, 0.7672], ["N", 0.9019, 0.6419, 0.7402], ["O", 0.634, 0.842, 0.9602], ["Ti", 0.366, 0.2466, 0.875], ["O", 0.8836, 0.1649, 0.6834], ["O", 0.6099, 0.4957, 0.7429], ["O", 0.8276, 0.9357, 0.8844], ["O", 0.1804, 0.3268, 0.7934], ["O", 0.352, 0.5542, 0.9038], ["Be", 0.3721, 0.2025, 0.7162], ["O", 0.8087, 0.2459, 0.806], ["O", 0.1051, 0.5749, 0.9158], ["Ti", 0.6009, 0.1194, 0.8315], ["O", 0.6363, 0.6886, 0.9098], ["Be", 0.6596, 0.9122, 0.8761], ["Ti", 0.5771, 0.4983, 0.8168], ["N", 0.3097, 0.6058, 0.8032], ["Ti", 0.7507, 0.6843, 0.7577], ["Ti", 0.0532, 0.7174, 0.7729], ["Ti", 0.5177, 0.5738, 0.8745], ["O", 0.1532, 0.8189, 0.683], ["O", 0.0424, 0.1157, 0.726], ["Ti", 0.3325, 0.7613, 0.8272], ["O", 0.4668, 0.1627, 0.7361], ["O", 0.5709, 0.9245, 0.9051], ["Be", 0.0209, 0.3338, 0.6982], ["Ti", 0.7059, 0.4308, 0.8767], ["N", 0.1511, 0.6429, 0.7423], ["N", 0.5297, 0.042, 0.9589], ["O", 0.6406, 0.6766, 0.7976], ["O", 0.6655, 0.3678, 0.9652], ["O", 0.5627, 0.7632, 0.8525], ["O", 0.9303, 0.0869, 0.7824], ["Be", 0.9885, 0.8292, 0.9496], ["O", 0.5198, 0.3949, 0.897], ["O", 0.9809, 0.964, 0.6802], ["N", 0.9832, 0.4663, 0.6859], ["O", 0.0259, 0.8686, 0.9123], ["Ti", 0.8459, 0.2098, 0.7626], ["N", 0.1811, 0.3552, 0.6867], ["Be", 0.2779, 0.2632, 0.7777], ["O", 0.3165, 0.1625, 0.6839], ["Ti", 0.6146, 0.1503, 0.7135], ["Ti", 0.016, 0.9969, 0.7613], ["O", 0.6591, 0.2963, 0.6841], ["O", 0.4925, 0.5452, 0.6851], ["Ti", 0.5715, 0.8801, 0.7555], ["Ti", 0.8345, 0.4879, 0.939], ["O", 0.0107, 0.2694, 0.903], ["O", 0.9775, 0.8165, 0.8514], ["O", 0.0362, 0.103, 0.839], ["Ti", 0.9787, 0.7962, 0.7076], ["O", 0.5094, 0.1335, 0.7933], ["Ti", 0.4948, 0.661, 0.9367], ["N", 0.1576, 0.829, 0.9589], ["O", 0.3429, 0.5205, 0.7391], ["N", 0.388, 0.4196, 0.8458], ["N", 0.686, 0.5834, 0.8555], ["N", 0.1936, 0.0861, 0.7871], ["O", 0.967, 0.4776, 0.9641], ["O", 0.7086, 0.4541, 0.7991], ["O", 0.8749, 0.4496, 0.8581], ["O", 0.2926, 0.8456, 0.9091], ["Be", 0.0575, 0.1759, 0.8062], ["O", 0.8428, 0.6687, 0.6811], ["Be", 0.2438, 0.2328, 0.9408], ["Ti", 0.2774, 0.7783, 0.7109], ["O", 0.8566, 0.172, 0.96], ["Be", 0.2529, 0.4373, 0.8232], ["Be", 0.2187, 0.7228, 0.9363], ["O", 0.8374, 0.5946, 0.9041], ["Ti", 0.164, 0.4991, 0.8881], ["N", 0.7058, 0.0552, 0.7376], ["Be", 0.4394, 0.4433, 0.7479], ["Be", 0.9966, 0.2461, 0.9402], ["Ti", 0.3162, 0.0035, 0.7731], ["Be", 0.599, 0.7788, 0.8167], ["O", 0.5812, 0.2613, 0.851], ["N", 0.7513, 0.3174, 0.7443], ["O", 0.867, 0.8542, 0.7325], ["Ti", 0.9497, 0.4135, 0.8258], ["O", 0.4915, 0.523, 0.9616], ["O", 0.33, 0.684, 0.9592], ["Ti", 0.1241, 0.9634, 0.8276], ["N", 0.2279, 0.8579, 0.8029], ["O", 0.7492, 0.09, 0.8571], ["O", 0.3106, 0.2797, 0.7365], ["Ti", 0.9439, 0.4819, 0.7265], ["Be", 0.3243, 0.5147, 0.6995], ["Ti", 0.8671, 0.7733, 0.885], ["O", 0.2302, 0.196, 0.9049], ["O", 0.6058, 0.7373, 0.7384], ["Be", 0.589, 0.7041, 0.7013], ["O", 0.8566, 0.669, 0.9623], ["N", 0.33, 0.6724, 0.6867], ["Ti", 0.5294, 0.1955, 0.9386], ["O", 0.9415, 0.8138, 0.7863], ["O", 0.4278, 0.1034, 0.9021], ["O", 0.2304, 0.6598, 0.8597], ["O", 0.408, 0.8875, 0.7451], ["O", 0.4416, 0.3695, 0.7845], ["Be", 0.6059, 0.9598, 0.9404], ["Ti", 0.2031, 0.5138, 0.7651], ["Be", 0.9226, 0.0501, 0.6994], ["O", 0.5776, 0.894, 0.7988], ["O", 0.4606, 0.9593, 0.8515], ["O", 0.4944, 0.9983, 0.6844], ["Be", 0.1831, 0.2466, 0.7131]]}, "definitions": "The barrier for holes is the channel's valence edge less the insulator's, and that for electrons is the insulator's conduction edge less the channel's. By our own rule, the glass's valence edge passes over one filled level for every 20 anions, which in oxides usually puts it 0.2 to 0.7 eV under the highest, and with nitrogen can put it further. Its conduction edge passes over up to as many empty levels that are spread over fewer than ten atoms.", "run_times": ["r²SCAN and HSE06 on the channel's crystal (8 atoms): 8 s on 16 vCPUs (Intel Xeon).", "melt, quench and vibrations of the glass with PET-MAD, 6 runs (118 atoms): 3,501 to 4,304 s each on 4 vCPUs (AMD EPYC).", "r²SCAN relaxation of the glass in the DFT code, 6 runs (118 atoms): 172 to 465 s each on 16 vCPUs (AMD EPYC, Intel Xeon).", "levels of the glass in the DFT code, once with HSE06 and twice with dielectric-dependent PBE0, 6 runs (118 atoms): 264 to 665 s each on 16 vCPUs (AMD EPYC, Intel Xeon).", "melt and quench of the insulator on the channel with PET-MAD, 10 runs (289 atoms): 731 to 1,767 s each on 16 vCPUs (AMD EPYC, Intel Xeon).", "r²SCAN relaxation of the stack in the DFT code, 10 runs (385 atoms): 224 to 395 s each on 16 vCPUs (Intel Xeon)."]}